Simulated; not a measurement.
{"formula": "Y2C3", "space_group": "I-43d", "property": "Seebeck coefficient against doping and temperature", "of": {"carriers": "electrons"}, "method": {"name": "Boltzmann equation at a constant relaxation time, on HSE06's bands with spin–orbit coupling, as our own script fitted them to its levels and r²SCAN's", "program": "The DFT code and BoltzTraP2 26.3.1", "known_error": "In our tests on five undoped semimetals at 300 K, it had the wrong sign in two, and missed the measured coefficients by 8 to 79 μV/K, while it gave another, Fe₂VAl, a false gap of about 1 eV. In later tests with the DFT code on ScAs and WSi₂, whose bands overlap by over 1 eV, it had the right signs, and missed their small coefficients by up to 7 μV/K. Our only test on a doped crystal whose bands overlap by over 0.1 eV in r²SCAN was Cu₃SbSe₄, which is really a semiconductor, and there it missed measured coefficients by up to 370 μV/K."}, "notes": ["BoltzTraP2 interpolated the bands from 307 k-points that symmetry leaves distinct, and misses further points near the edges by about 1 meV.", "Each mass is that of one parabolic band with as many electrons and the same conductivity or Seebeck coefficient. Those are of the electrons alone, and count the undoped crystal's own among them.", "While one sign of carrier conducts, the coefficient depends on how the relaxation time changes with energy, and not on its length. The second set of values has scattering in proportion to the density of states, which in doped crystals missed measurements by more, nearly always falling short, and sometimes had the wrong sign. Among undoped semimetals it had the measured sign in CoSi, NbP, NbAs, TaAs and ScAs, but on r²SCAN's bands not in Fe₂VAl.", "Doping only moves the Fermi level in the static crystal's bands, which is crude at 10²¹ per cm³. Phonon drag and polarons are left out, and whether the crystal can be so doped or so heated isn't calculated."], "caution": "Some of these results are doubtful; see the notes after them.", "structure": {"cell": {"a": 8.243}, "sites": [["Y", "16c", 0.0501, 0.0501, 0.0501], ["C", "24d", 0.2944, 0, 0.25]], "relaxed_in": "r²SCAN", "starting_structure": "a calculated one from the Materials Project"}, "values": {"net_doping_per_cm3": [1e+18, 1e+19, 1e+20, 1e+21], "seebeck_coefficient_microvolt_per_K": {"300 K": [-11, -11, -17, -31], "600 K": [-7, -8, -12, -45], "900 K": [-11, -11, -15, -47]}, "seebeck_coefficient_with_scattering_by_density_of_states_microvolt_per_K": {"300 K": [-24, -25, -33, -54], "600 K": [-52, -53, -56, -60], "900 K": [-57, -57, -58, -54]}, "conductivity_over_relaxation_time_1e18_per_ohm_m_s": {"300 K": [32, 32, 33, 46], "600 K": [41, 41, 41, 50], "900 K": [50, 50, 50, 57]}, "undoped_seebeck_coefficient_microvolt_per_K": {"300 K": -11, "600 K": -7, "900 K": -11}, "undoped_seebeck_coefficient_with_scattering_by_density_of_states_microvolt_per_K": {"300 K": -24, "600 K": -52, "900 K": -57}, "undoped_conductivity_over_relaxation_time_1e18_per_ohm_m_s": {"300 K": 32, "600 K": 41, "900 K": 50}, "undoped_carriers_of_each_sign_per_cm3": {"300 K": 3.2e+20, "600 K": 5.1e+20, "900 K": 7.4e+20}, "fermi_level_above_the_conduction_band_bottom_eV": {"300 K": [0.05, 0.05, 0.06, 0.14], "600 K": [0.06, 0.06, 0.07, 0.15], "900 K": [0.07, 0.07, 0.08, 0.15]}, "conductivity_mass_in_electron_masses": {"300 K": [0.67, 0.67, 0.67, 0.73], "600 K": [0.72, 0.72, 0.72, 0.76], "900 K": [0.77, 0.77, 0.78, 0.81]}, "seebeck_mass_in_electron_masses": {"300 K": [2.6, 2.6, 2.6, 1.9], "600 K": [2.1, 2.0, 2.0, 1.7], "900 K": [1.8, 1.8, 1.8, 1.7]}, "highest_power_factor_over_relaxation_time_1e10_W_per_m_K2_s": {"300 K": 4.4, "600 K": 10, "900 K": 13}, "doping_at_that_power_factor_per_cm3": {"300 K": 1e+21, "600 K": 1e+21, "900 K": 1e+21}, "seebeck_coefficient_at_that_power_factor_microvolt_per_K": {"300 K": -31, "600 K": -45, "900 K": -47}, "overlap_of_these_bands_eV": 0.21}, "ground_state": {"method": "r²SCAN", "program": "dft", "energy_above_hull_meV_per_atom": 70, "magnetic_order": "none"}, "notes_on_the_results": {"notes": ["The bands are r²SCAN's, corrected by a fit to HSE06's own levels at 46 k-points. Near the edges the fit misses a point that is left out of it by about 12 meV, on average.", "The bands have an overlap of 0.21 eV, against an overlap of 0.17 eV in r²SCAN with spin–orbit coupling. A narrow gap or an overlap can change much with the method, and these results with it.", "Within 0.3 eV of their bottom, the conduction bands have minima at a point near k = (0.27, 0, 0) (6 valleys) and at H (one valley, shared by 2 bands, 0.17 eV higher). Here k is in the reciprocal axes of the conventional cell. Valleys with a barrier of under 15 meV between them count as one.", "If the real crystal has a gap, even HSE06 may leave it too narrow or closed, since the structure was relaxed without one, which can move the bonds that set it.", "The undoped crystal's own electrons and holes change the coefficient by 10 μV/K or more up to 10²¹ per cm³ at 300 K, up to 10²¹ at 600 K and up to 10²¹ at 900 K, and the second set's often at heavier doping and lower temperature too. Those values hang on the overlap, and on giving electrons and holes the same relaxation time.", "The undoped values hang on the overlap, and the coefficient above all on the assumption that electrons and holes have the same relaxation time.", "The highest power factor is sought among the dopings of 10¹⁷ to 10²¹ per cm³ that give the coefficient the carriers' own sign, and leave the Fermi level within 0.5 eV of the overlap. At 300, 600 and 900 K it is still rising at one of those limits. At 300, 600 and 900 K its coefficient is under 100 μV/K in size, so the carriers' own conduction of heat would leave a poor thermoelectric."]}, "run_times": {"this_property": ["r²SCAN+SOC single point with band energies, 8 runs (20 atoms, 6×6×6 k-mesh): from 12 s (bands at 4 k-points) to 72 s (bands at 86 k-points) on 16 vCPUs (AMD EPYC), summing to 5.7 min.", "Gaussian-process model of a hybrid's correction to the bands, 4 runs: 3 to 5 s each on 4 vCPUs (AMD EPYC), summing to 15 s.", "HSE06+SOC single point with band energies, 4 runs (20 atoms, 3×3×3 k-mesh, light settings): from 7.2 min (bands at 9 k-points) to 8.6 min (bands at 12 k-points) on 32 vCPUs (AMD EPYC), summing to 32 min.", "BoltzTraP2, band interpolation and Boltzmann transport (20 atoms, 24 bands, 307 irreducible k-points): 12 s on 4 vCPUs (AMD EPYC).", "BoltzTraP2, band interpolation and search for valleys (20 atoms, 24 bands, 307 irreducible k-points): 8 s on 4 vCPUs (AMD EPYC).", "Together these used 18 vCPU-hours."]}}